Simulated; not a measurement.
{"formula": "Sr2Ca2Sb2O", "space_group": "I4/mmm", "property": "band gap under pressure", "method": {"name": "r²SCAN+rVV10, from cells of slightly less and more volume with the shape and atoms relaxed, at 0 K", "program": "dft", "known_error": "In our tests of r²SCAN on nine mostly stiff crystals without moments, the gap's dE/d ln V was on average 1.0 eV from the measured one and its dE/dP 7 meV per GPa, though a soft crystal's error per GPa can be many times that."}, "notes": ["The slopes leave out spin–orbit coupling, which can change them.", "The remaining notes are on the crystal's structure and ground state.", "Without spin–orbit coupling, a narrow gap in r²SCAN+rVV10 of a compound of Sb, Te, Hg or Tl can be too wide as well as too narrow.", "With spin–orbit coupling a gap in r²SCAN+rVV10 is usually too narrow, so it needn't be nearer the real one than the gap without."], "structure": {"cell": {"a": 4.767, "c": 16.871}, "sites": [["Sr", "4e", 0, 0, 0.1654], ["Ca", "4c", 0, 0.5, 0], ["Sb", "4e", 0, 0, 0.3664], ["O", "2a", 0, 0, 0]], "relaxed_in": "r²SCAN+rVV10", "starting_structure": "a calculated one, made by putting other elements into a structure from the Materials Project or the Crystallography Open Database and relaxing it with the learned potential PET-OMat"}, "values": {"gap_slope_with_pressure_meV_per_GPa": -36.8, "gap_slope_with_log_volume_eV": 1.87, "least_direct_gap_slope_with_log_volume_eV": 1.98, "hydrostatic_bulk_modulus_GPa": 50.9}, "ground_state": {"method": "r²SCAN+rVV10", "program": "dft", "energy_above_hull_meV_per_atom": 0, "band_gap_eV": 1.16, "band_gap_with_spin_orbit_eV": 0.98, "magnetic_order": "none"}, "notes_on_the_results": {"notes": ["With 2% less and more volume (steps of 0.02 in ln V), and the shape and atoms relaxed, the pressure changes by +1.06 and −0.97 GPa, which is a bulk modulus of 50.9 GPa. Each 1% of volume changes a by 0.31% and c by 0.38%.", "The r²SCAN+rVV10 gap changes by −39 meV when squeezed and by +36 meV when stretched, so dE/d ln V is 1.87 eV and dE/dP is −36.8 meV per GPa.", "The least direct gap changes by −41 meV when squeezed and by +38 meV when stretched, so its dE/d ln V is 1.98 eV and its dE/dP is −38.9 meV per GPa."]}, "run_times": {"this_property": ["r²SCAN+rVV10 relaxation in a fixed cell, 5 runs (7 atoms, 243 k-points): from 6 s (2 steps) to 9 s (4 steps) on 16 vCPUs (AMD EPYC), summing to 38 s.", "r²SCAN+rVV10 single point with band energies, 3 runs (7 atoms, 75 k-points): from 9 s (bands at 30 k-points) to 13 s (bands at 27 k-points) on 4 vCPUs (AMD EPYC), summing to 32 s.", "Together these used 12 vCPU-minutes."]}}